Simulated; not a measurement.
{"formula": "ZrAu4Zn3", "space_group": "R-3m", "property": "optical response and colour of a metal", "method": {"name": "r²SCAN", "program": "dft", "known_error": "In our tests on 21 metals, its reflectance near 633 nm missed the measured one by 4 percentage points in the median, but by 19 to 28 in copper, TiN and AuAl₂, and in an earlier test by 38 in VN."}, "notes": ["The spectrum is that of independent particles, without local fields or spin–orbit coupling. The free electrons' damping isn't calculated, but taken as 0.1 eV. The transitions between bands are smeared by 0.1 eV, and their lifetimes, which would smooth peaks and dips, are left out.", "A reflectance is a flat surface's at normal incidence, and the colour is that of its mirror reflection in daylight. They and ε are means over polarisations. The film is free-standing and has that mean ε, and the sunlight is AM1.5G. The sphere is far smaller than the wavelength, and a value for a range is a mean over photon energy. The dip is the lowest clear local minimum from 390 to 750 nm, and its place is only rough.", "r²SCAN puts the filled d bands of Au too high, so any transitions from them begin too low, in a true metal by some tenths of an eV.", "The lowest plasmon is taken as the first energy at which ε₁ rises through zero with an ε₂ under 2, or under 5 if that zero is sharp. The strongest peak of energy loss can lie far higher. Over 8 eV ε₁ often grazes zero, so the plasmon can be many eV wide, and another zero could have counted. Its energy hasn't been tested against measurement."], "values": {"unscreened_plasma_energy_of_free_electrons_eV": 5.56, "least_unscreened_plasma_energy_over_polarisations_eV": 5.37, "polarisation_of_plasmon_and_onset": "none, as they are those of the mean ε", "lowest_plasmon_eV": 12.18, "interband_onset_eV": null, "reflectance_percent": {"450 nm": 58, "550 nm": 52, "633 nm": 60, "650 nm": 62}, "permittivity_at_633_nm": {"ε1": -7.4, "ε2": 14}, "dip_in_reflectance": {"wavelength_nm": 540, "reflectance_percent": 52}, "interband_ε2": {"0.5 eV": 125, "0.75 eV": 62, "1 eV": 35, "1.25 eV": 27, "1.5 eV": 18, "2 eV": 13, "3 eV": 12, "5 eV": 6.2}, "plasmonic_quality_−ε1/ε2_at_633_nm": 0.53, "colour_CIELAB": {"L*": 79, "a*": 5, "b*": -2, "C*": 5}, "sunlight_absorbed_by_an_opaque_piece_percent": 32, "daylight_through_a_10_nm_film_percent": 29, "width_of_hyperbolic_range_eV": 0.0, "absorption_of_a_small_sphere_in_water_um2_per_um3": {"400 to 700 nm": 18, "700 to 1350 nm": 4.2}, "mean_interband_ε2_from_800_to_2500_nm": 46}, "structure": {"cell": {"a": 4.406, "c": 24.207}, "sites": [["Zr", "3a", 0, 0, 0], ["Au", "6c", 0, 0, 0.1279], ["Au", "6c", 0, 0, 0.3888], ["Zn", "3b", 0, 0, 0.5], ["Zn", "6c", 0, 0, 0.2484]], "relaxed_in": "r²SCAN", "starting_structure": "a calculated one from the Alexandria database"}, "ground_state": {"method": "r²SCAN", "program": "dft", "energy_above_hull_meV_per_atom": 35, "magnetic_order": "none"}, "notes_on_the_results": {"notes": ["The free electrons' plasma energy is 5.56 eV (5.7 across c and 5.4 along c). With the transitions between bands, the lowest plasmon lies at 12.18 eV, where the mean ε₁ rises through zero and ε₂, with the free electrons' part, is 1.6.", "Up to 8 eV, the mean ε₂ of the transitions between bands has a local peak of 17 at 2.5 eV. It is already over 1 at 0.3 eV, the lowest energy that is looked at, so no onset is given. A clear window, in which it stays under 1 just above the plasmon, is looked for only where the plasmon lies under 5 eV.", "At 633 nm, by axis, ε is −5.0 + 13i across c and −12 + 15i along c. Depending on the polarisation, it reflects 56% across c and 69% along c, a contrast of 13 points.", "The absorption of a small sphere of it in water has no strong, clear peak between 0.5 and 5 eV, but rises to 86 μm² per μm³ by 5 eV. The sphere's plasmon needs ε₁ near −3.5 and a small ε₂.", "From 2.25 eV to 2.41 eV, ε₁ is negative for one polarisation and positive for another. But to count as hyperbolic it has to be larger in size than ε₂ in both, and no such range is 0.05 eV wide. Within that stretch it comes nearest at 2.32 eV, where ε is 0.54 + 16i across c and −6.1 + 14i along c."]}, "run_times": {"this_property": ["r²SCAN single point with independent-particle optics (8 atoms, 500 k-points, 109 bands, k·p interpolation between the k-points): 93 s on 4 vCPUs (AMD EPYC)."]}}